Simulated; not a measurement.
{"formula": "Ca2Ni2Al3", "space_group": "C2/m", "property": "electric field gradients and quadrupole couplings", "method": {"name": "r²SCAN", "program": "our DFT code", "known_error": "In our tests on 74 crystals, 83 quadrupole couplings of various elements lay typically 10% from the measured ones, and within 25% four times in five, though small ones can be far off."}, "notes": ["The gradients are for atoms at rest. Vzz is the tensor's principal value of largest size. A coupling is the size of eQVzz/h, for the isotope's tabulated quadrupole moment Q (Stone, IAEA, INDC(NDS)-0833, 2021). A site's number counts its element's sites in the structure's order.", "The gradient at Ni is less sure than the known error says. In our repeats of gradients over 0.3 × 10²¹ V/m² that passed our other checks, our DFT code's and VASP's sizes differed by over a quarter at 17 of 48 sites of Ni and 12 of 44 of Ir, against 4% of all others."], "caution": "Some of these results are doubtful; see the notes after them.", "values": {"sites": {"Ca": {"Vzz_1e21_V_per_m2": -3.88, "asymmetry": 0.52, "isotope": "43Ca", "quadrupole_coupling_size_MHz": 3.83, "highest_NQR_line_MHz": 0.797}, "Ni": {"Vzz_1e21_V_per_m2": -3.28, "asymmetry": 0.96, "isotope": "61Ni", "quadrupole_coupling_size_MHz": 12.8, "highest_NQR_line_MHz": 7.34}, "Al1": {"Vzz_1e21_V_per_m2": 4.06, "asymmetry": 0.82, "Vzz_axis": "at 90° to its shortest bond (to Ni)", "isotope": "27Al", "quadrupole_coupling_size_MHz": 14.4, "highest_NQR_line_MHz": 3.92}, "Al2": {"Vzz_1e21_V_per_m2": 2.54, "asymmetry": 0.35, "Vzz_axis": "at 73° to its shortest bond (to Ni)", "isotope": "27Al", "quadrupole_coupling_size_MHz": 9.0, "highest_NQR_line_MHz": 2.64}}}, "structure": {"cell": {"a": 10.523, "b": 4.029, "c": 7.128, "beta": 119.88}, "sites": [["Ca", "4i", 0.3612, 0, 0.2305], ["Ni", "4i", 0.3801, 0, 0.7978], ["Al", "2a", 0, 0, 0], ["Al", "4i", 0.1546, 0, 0.4369]], "relaxed_in": "r²SCAN", "starting_structure": "a calculated one from the Alexandria database"}, "ground_state": {"method": "r²SCAN", "program": "our DFT code", "energy_above_hull_meV_per_atom": 21, "magnetic_order": "none"}, "notes_on_the_results": {"notes": ["By Löwdin's projections, Al1's p orbital along the axis of Vzz holds 0.80 electrons, and the two across it 0.90 each on average; Al2's p orbital along the axis of Vzz holds 0.80 electrons, and the two across it 0.84 each on average. These counts move charge from anions to cations, so they compare only between sites with like neighbours, and to about 0.03 electron. In our tests an imbalance of under 0.2 electron followed the gradient poorly.", "At Ca and Ni, a coarser mesh of k-points may change the gradient by up to a quarter, or by 0.04 × 10²¹ V/m² where it is small.", "Where the asymmetry is near 1, Vzz's sign and axis say little."]}, "run_times": {"this_property": ["Our DFT code, r²SCAN single point with electric field gradients, 2 runs (7 atoms): 13 s (1,536 k-points) and 14 s (3,200 k-points) on 16 vCPUs (AMD EPYC).", "Our DFT code, r²SCAN single point (7 atoms, 672 k-points): 28 s on 4 vCPUs (AMD EPYC).", "Together these used 9.1 vCPU-minutes."]}}